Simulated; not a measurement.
{"formula": "CaLa2Ni9", "space_group": "R-3m", "property": "Bader charges", "method": {"name": "r²SCAN, with Bader's analysis of the density", "program": "our DFT code", "known_error": "In our tests on over 100 crystals, our DFT code's and VASP's mean charges of an element differed by 0.01 e in the median, and by about 0.3 e at most, in perchlorates, where our DFT code's match a calculation with all the electrons."}, "notes": ["Sites are numbered by element in the order of the structure's list, and are given only where an element's atoms differ by 0.05 e or more.", "A Bader charge is not an oxidation state: in a salt it's usually smaller, and in an alloy it also counts how the atoms share the space.", "Our own script averages the atoms' charges, and gives any maximum of the density on a bond between two like atoms of a non-metal or metalloid to those atoms.", "Electrons between the atoms, as in an electride, count as an atom's unless the density has a maximum there."], "caution": "The crystal's structure or ground state is in some doubt; see the notes after the results.", "structure": {"cell": {"a": 4.984, "c": 24.682}, "sites": [["Ca", "3a", 0, 0, 0], ["La", "6c", 0, 0, 0.1363], ["Ni", "3b", 0, 0, 0.5], ["Ni", "6c", 0, 0, 0.3324], ["Ni", "18h", 0.1661, 0.8339, 0.4119]], "relaxed_in": "r²SCAN", "starting_structure": "a calculated one from the Open Quantum Materials Database"}, "values": {"mean_charges_e": {"Ca": 1.34, "La": 1.16, "Ni": -0.41}, "charges_of_unlike_sites_e": {"Ni1": -0.54, "Ni2": -0.25, "Ni3": -0.44}, "mean_basin_volumes_Å3": {"Ca": 12.2, "La": 19.5, "Ni": 14.0}}, "ground_state": {"method": "r²SCAN", "program": "our DFT code", "energy_above_hull_meV_per_atom": 21, "magnetic_order": "ferromagnetic", "kind_of_order_is_decided_in_this_method": false}, "notes_on_the_results": {"notes": ["The remaining notes are on the crystal's structure and ground state.", "Another structure of this formula, one built by analogy with a form of La₂MgNi₉, in space group R3m, lies 17 meV per atom below the crystal.", "The magnetic order is undecided, since the lowest states are too close to rank with confidence. DFT often gives a metal weak moments that the real one lacks, so this one's may not be real."]}, "run_times": {"this_property": ["Our DFT code, r²SCAN single point with Bader charges (12 atoms, 512 k-points, spin-polarised): 29 s on 16 vCPUs (AMD EPYC)."]}}